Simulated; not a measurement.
{"formula": "Mg4Pd2Ag", "space_group": "R-3m", "property": "relaxed structure and formation energy", "method": {"name": "r²SCAN", "program": "dft", "known_error": "On alloys and other crystals with few anions or none in our tests, it missed measured formation enthalpies by 0.05 eV per atom and volumes by 1.5% on average. Its competing phases and elements may have used any of our builds. Put on one zero, their energies agreed within 0.13 meV per atom in nine of ten, but about one magnetic run in fifty ended in another state."}, "notes": ["A learned potential took the relaxation's first steps, and DFT finished it. No distortion of lower symmetry was looked for, except any that an order of spins or orbitals brings, so the crystal may be unstable against one.", "The hull is built from a list of measured and predicted phases of these elements, in the same method. Most of those were relaxed by a learned potential and then loosely by DFT, which in a few left the potential's cell as it was.", "In our tests the cohesive energies of 22 transition metals missed by 0.4 eV per atom on average, and a compound carries its elements' errors in proportion.", "The states at the Fermi level are averaged over about 0.1 eV.", "A label such as Mg1 counts that element's sites, in the structure's order.", "The formation energy is relative to hcp Mg, fcc Pd (ferromagnetic in r²SCAN, unlike the real metal; the moments lower that metal by about 10 meV per Pd atom) and fcc Ag.", "Our list of phases has no other structure of this formula, so none was compared."], "values": {"formation_energy_eV_per_atom": -0.454, "energy_above_hull_meV_per_atom": 38, "cohesive_energy_eV_per_atom": 3.01, "band_gap_eV": 0.0, "states_at_fermi_level_per_eV_per_atom": 0.36, "unenhanced_sommerfeld_coefficient_mJ_per_K2_per_mol_of_atoms": 0.86, "density_g_per_cm3": 5.44, "volume_Å3_per_atom": 18.22, "magnetic_order": "none", "dimensions_of_bonding": 3, "is_polar": false, "nearest_neighbours_Å": {"Mg–Pd": 2.67, "Mg–Ag": 2.8}, "neighbours": {"Mg1": "4 Pd (1 at 2.70 and 3 at 2.88 Å), 1 Ag at 2.80 Å and 6 Mg (3 at 3.03 and 3 at 3.11 Å)", "Mg2": "4 Pd (3 at 2.67 and 1 at 2.75 Å), 3 Ag at 2.86 Å and 3 Mg at 3.11 Å", "Pd": "8 Mg at 2.67 to 2.88 Å and 3 Ag at 3.08 Å", "Ag": "8 Mg (2 at 2.80 and 6 at 2.86 Å) and 6 Pd at 3.08 Å"}, "lowest_mixture_of_other_formulas": [{"formula": "Mg2Pd", "space_group": "Fd-3m", "share_of_atoms": 0.429, "formation_energy_eV_per_atom": -0.528, "structure_is_from": "the Materials Project"}, {"formula": "Mg3PdAg2", "space_group": "P4/mmm", "share_of_atoms": 0.367, "formation_energy_eV_per_atom": -0.381, "structure_is_from": "Alexandria"}, {"formula": "Mg5Pd4Ag", "space_group": "P4/mmm", "share_of_atoms": 0.204, "formation_energy_eV_per_atom": -0.617, "structure_is_from": "Alexandria"}], "energy_above_that_mixture_meV_per_atom": 38}, "structure": {"cell": {"a": 4.547, "c": 21.364}, "sites": [["Mg", "6c", 0, 0, 0.1312], ["Mg", "6c", 0, 0, 0.3863], ["Pd", "6c", 0, 0, 0.2576], ["Ag", "3a", 0, 0, 0]], "relaxed_in": "r²SCAN", "before_relaxation": {"source": "a calculated one from the Alexandria database", "space_group": "R-3m", "cell": {"a": 4.585, "c": 21.537}, "sites": [["Mg", "6c", 0, 0, 0.131], ["Mg", "6c", 0, 0, 0.3863], ["Pd", "6c", 0, 0, 0.2569], ["Ag", "3a", 0, 0, 0]]}}, "notes_on_the_results": {"notes": ["No lower state came from starting with parallel spins."]}, "run_times": {"relaxation_and_ground_state": ["The learned potential PET-MAD, first guess at the structure, which DFT may not use (7 atoms): 14 s on 4 vCPUs (AMD EPYC).", "r²SCAN single point, 5 runs (7 atoms): from 6 s (256 k-points, light settings) to 16 s (864 k-points) on 4 vCPUs (AMD EPYC), summing to 52 s.", "r²SCAN relaxation (7 atoms, 320 k-points, 5 steps): 16 s on 4 vCPUs (AMD EPYC).", "r²SCAN relaxation (7 atoms, 864 k-points, 4 steps): 10 s on 16 vCPUs (AMD EPYC).", "r²SCAN single point with band energies (7 atoms, 392 k-points, bands at 180 k-points): 20 s on 4 vCPUs (AMD EPYC).", "Together these used 9.5 vCPU-minutes."]}}